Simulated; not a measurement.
{"material": "amorphous SiO₂/largely crystalline HfO₂ with an oxide layer of 50% Dy and 50% Ra, at 3.6×10¹⁴ cations/cm²", "family": "thinner and thicker dipole layers between amorphous silica and largely crystalline hafnia", "design": {"dopant": "Ra", "codopant": "Dy", "share": 50, "cations": 4}, "added_cations_1e14_per_cm2": {"Dy": 1.81, "Ra": 1.81}, "method": "Learned potentials made this structure. NEP89 quenched the two films, and PET-MAD relaxed them, and then, with every mass set to 25 u, melted the middle of the stack at 5000 K, held it at 3200 K for 4.5 ps, cooled it to 1400 K in 9 ps and then to 100 K, and relaxed it. r²SCAN in our DFT code at 500 eV (PAW, Γ point, dipole correction) then relaxed it for up to 12 steps, towards 0.12 eV/Å. Atoms tagged 0 stayed where the potentials put them, and those tagged 2 moved as one body. The undoped stacks' and crystalline oxides' values were calculated beforehand in our DFT code, with the same PAW files. A threshold shift is the vacuum step of a blank, which is the same stack with a layer of HfO₂, less this stack's. The learned potential is poor for open 4f shells, so it melted Y in place of Dy, and only the DFT relaxation tells the two apart. There Dy is trivalent, with its 4f electrons held in the core, so their levels are left out of the gap. The blank's layer has as many cations as this one. What HSE06 adds to the blank is taken from a blank with eight. No cell was tested for whether bonds still join the silica to the hafnia.", "check_against_measurements": "At this dose the method failed its check. With La, Al and Y, mean shifts from the blank were 0.165 V off, where predicting no shift gives 0.166, though the three came out in the measured order. From the stack with no layer, which wasn't the check's zero, they were 0.05 V off. The measured values were interpolated or scaled from other doses, and the other elements and quantities are unchecked at this one. Measured with Dy alone, in other stacks: about −0.25 V from a 1 nm cap, of which an unknown share reached the interface (Van Elshocht et al., Journal of Vacuum Science and Technology B 27, 209, 2009). No measured shift was compared for Ra.", "limits": "There is no silicon channel, gate metal or fixed charge, and the layer was put at the interface by hand. The potentials have no explicit long-range electrostatics. PET-MAD's energies favour large dipoles more than r²SCAN's do, so it probably exaggerates differences between layers. The slab's free faces can set its gap. The melt's height is fixed by an assumed volume for each oxide, which the added thickness mostly repeats.", "note": "This is one small glass. Its step scatters from glass to glass by 0.6 to 1.2 V, depending on the layer, so only the mean of many is a prediction. A state's shares are as our DFT code divides it among the atoms, and another division would give other shares.", "caution": "Some of these results are doubtful; see the notes after them.", "zero_of_the_shifts": "The blank only adds HfO₂ to HfO₂, which should shift nothing, yet its vacuum step lies 0.21 ± 0.05 V from that of the stack with no layer, for an unknown cause. So the zero of these shifts is unsure by about that much, and those from the blank were mostly more negative than the measured ones.", "threshold_shift_of_all_cells_V": {"mean": -0.518, "standard_error": 0.079, "cells": 128, "mean_from_the_stack_with_no_layer": -0.305}, "r2SCAN": {"vacuum_step_hafnia_less_silica_eV": 0.239, "slab_gap_eV": 4.297, "highest_filled_state_shares": {"Si": 0.0, "O": 0.94, "Hf": 0.05, "Dy": 0.0, "Ra": 0.0}, "lowest_empty_state_shares": {"Si": 0.01, "O": 0.49, "Hf": 0.44, "Dy": 0.04, "Ra": 0.03}, "threshold_shift_V": -0.738, "largest_force_left_eV_per_angstrom": 0.086, "dopants": {"Dy": {"effective_coordination_number": 4.6, "oxygen_bond_angstrom": 2.204, "share_of_its_oxygens_on_Si": 0.6, "share_of_its_oxygens_on_Hf": 0.5}, "Ra": {"effective_coordination_number": 6.02, "oxygen_bond_angstrom": 2.829, "share_of_its_oxygens_on_Si": 0.27, "share_of_its_oxygens_on_Hf": 0.93}}, "Si_O_Si_bridges": 43, "oxygens_on_one_Si": 11, "O_O_bonds": 0}, "structure_from_the_learned_potentials": {"cell_angstrom": [10.5, 10.5, 29.0], "elements": "Si O O Si Si Si Si O O Si Si O Si O O O O O O Si O O Si O O O O Si O Si O Si O O O O O O Si O O O Si O Si O Si Si O Si O Si Si O O Si O O O O O O O Si O Si O O O O O O O O O O Hf O O O O O O Hf Hf O Hf Hf Hf Hf O Hf O O Hf Hf Hf O O O O O O Hf Hf O O O O O O O Hf O O Hf O O O O O Hf O Hf O O O O O O O Hf O Hf O Hf Hf O O O Hf O Hf Hf O O O O Dy O Ra Ra Dy", "tags": "111001111100101010001101100110101000101010111000011100101001101101110101111211211211111112111211211121221121112122111221211122121221121121112211111111111", "positions_angstrom": [[1.134, 2.071, 12.633], [3.99, 4.112, 10.841], [3.934, 7.513, 11.385], [3.596, 3.694, 6.575], [5.059, 10.08, 8.395], [8.835, 2.729, 11.69], [1.514, 5.438, 12.807], [8.517, 3.342, 16.427], [10.432, 2.356, 11.611], [2.376, 7.435, 10.954], [6.963, 6.134, 8.162], [6.933, 4.547, 8.453], [9.004, 10.449, 10.952], [4.485, 0.013, 5.184], [4.366, 2.122, 12.504], [4.47, 0.942, 7.699], [9.618, 10.266, 12.428], [0.477, 1.61, 7.842], [4.698, 9.013, 7.247], [1.615, 8.083, 7.034], [0.449, 5.206, 13.991], [10.22, 5.834, 9.294], [4.222, 6.594, 6.528], [0.68, 4.87, 11.493], [8.26, 3.75, 10.566], [10.227, 4.294, 7.184], [6.672, 10.283, 8.561], [4.808, 8.84, 11.229], [2.225, 3.242, 12.696], [5.058, 1.201, 6.181], [1.784, 8.864, 10.675], [3.952, 9.093, 5.783], [10.009, 0.165, 9.693], [4.401, 7.62, 5.247], [2.312, 8.982, 5.824], [0.42, 6.954, 6.961], [3.124, 5.32, 12.976], [8.428, 6.353, 7.46], [4.298, 3.075, 9.606], [5.656, 6.439, 7.27], [8.356, 9.016, 10.532], [4.059, 3.789, 8.122], [3.586, 0.993, 11.601], [3.538, 1.66, 10.116], [7.276, 3.28, 9.352], [4.502, 2.638, 5.731], [7.608, 0.792, 7.662], [0.862, 3.185, 7.659], [8.03, 2.126, 8.534], [7.514, 7.698, 10.89], [1.518, 7.054, 12.373], [1.018, 5.118, 9.936], [9.959, 5.845, 7.7], [2.048, 3.235, 6.559], [8.097, 1.312, 11.257], [10.395, 0.1, 8.096], [6.928, 7.001, 9.548], [1.39, 3.783, 9.086], [3.802, 5.15, 5.926], [4.581, 9.441, 9.758], [4.341, 10.136, 12.096], [8.996, 0.065, 7.233], [9.763, 7.667, 14.021], [3.778, 3.864, 12.449], [0.916, 9.347, 7.834], [3.636, 6.81, 16.281], [5.851, 2.666, 9.792], [6.262, 8.371, 11.735], [6.688, 1.162, 6.346], [2.216, 6.205, 9.927], [2.917, 7.122, 7.442], [8.279, 6.644, 11.851], [3.684, 10.308, 19.833], [1.173, 3.774, 19.338], [6.637, 1.926, 19.034], [6.66, 0.22, 23.816], [9.005, 5.837, 13.49], [2.029, 0.772, 12.121], [8.59, 5.997, 22.175], [2.07, 6.987, 16.045], [7.407, 5.843, 14.615], [9.854, 3.956, 21.434], [4.731, 7.038, 15.079], [0.019, 0.036, 18.072], [0.336, 7.986, 15.676], [8.9, 10.018, 19.231], [4.369, 3.512, 17.747], [5.407, 6.46, 19.018], [0.138, 2.35, 20.424], [5.188, 5.797, 22.685], [0.071, 1.2, 16.458], [5.49, 2.271, 20.87], [6.843, 6.832, 17.513], [3.5, 9.388, 22.643], [6.93, 10.272, 19.034], [10.235, 5.832, 20.84], [7.526, 7.575, 21.469], [3.731, 5.104, 18.946], [9.435, 2.161, 18.809], [4.008, 2.575, 19.507], [6.572, 4.798, 23.659], [1.976, 10.004, 17.233], [0.292, 7.498, 21.939], [5.42, 9.839, 22.625], [2.819, 8.899, 18.825], [6.515, 8.314, 19.742], [7.334, 2.663, 21.726], [6.116, 6.057, 20.868], [9.118, 7.457, 20.006], [3.482, 7.574, 20.253], [1.912, 2.46, 21.56], [0.856, 8.64, 19.158], [2.664, 0.532, 21.388], [5.986, 7.868, 22.795], [9.825, 6.383, 16.512], [8.713, 7.046, 17.995], [4.073, 7.646, 17.628], [6.305, 0.252, 21.008], [4.546, 4.084, 21.662], [9.609, 8.901, 16.957], [3.434, 6.528, 23.187], [2.798, 4.075, 20.53], [5.093, 4.025, 13.537], [2.07, 0.801, 15.703], [8.469, 9.254, 22.087], [9.813, 0.788, 21.531], [6.132, 4.513, 18.417], [8.825, 2.384, 23.765], [5.608, 3.268, 15.978], [1.761, 5.623, 21.153], [4.38, 1.274, 22.212], [7.942, 3.429, 18.285], [3.981, 5.192, 16.429], [8.102, 0.913, 22.646], [1.326, 9.538, 14.724], [10.135, 9.268, 20.87], [8.226, 4.04, 22.86], [9.024, 5.158, 18.891], [1.118, 0.714, 19.626], [3.954, 0.642, 14.918], [2.384, 7.656, 21.943], [1.379, 9.587, 21.691], [5.292, 1.956, 14.446], [5.632, 5.156, 15.083], [6.481, 10.073, 17.219], [7.02, 1.104, 14.412], [2.901, 2.463, 16.699], [0.711, 1.79, 14.156], [0.866, 9.207, 12.644], [8.664, 3.456, 13.152], [0.775, 4.204, 16.857], [6.703, 8.937, 15.038], [9.005, 1.93, 14.915]]}, "structure_after_r2SCAN": {"cell_angstrom": [10.5, 10.5, 29.0], "elements": "Si O O Si Si Si Si O O Si Si O Si O O O O O O Si O O Si O O O O Si O Si O Si O O O O O O Si O O O Si O Si O Si Si O Si O Si Si O O Si O O O O O O O Si O Si O O O O O O O O O O Hf O O O O O O Hf Hf O Hf Hf Hf Hf O Hf O O Hf Hf Hf O O O O O O Hf Hf O O O O O O O Hf O O Hf O O O O O Hf O Hf O O O O O O O Hf O Hf O Hf Hf O O O Hf O Hf Hf O O O O Dy O Ra Ra Dy", "tags": "111001111100101010001101100110101000101010111000011100101001101101110101111211211211111112111211211121221121112122111221211122121221121121112211111111111", "positions_angstrom": [[1.051, 2.022, 12.7], [3.952, 4.076, 10.942], [3.888, 7.511, 11.454], [3.596, 3.694, 6.575], [5.059, 10.08, 8.395], [8.775, 2.675, 11.675], [1.381, 5.394, 12.816], [8.054, 3.164, 16.344], [10.37, 2.317, 11.649], [2.339, 7.395, 10.992], [6.963, 6.134, 8.162], [6.933, 4.547, 8.453], [8.94, 10.418, 10.909], [4.485, 0.013, 5.184], [4.271, 2.095, 12.547], [4.47, 0.942, 7.699], [9.49, 10.207, 12.403], [0.477, 1.61, 7.842], [4.698, 9.013, 7.247], [1.615, 8.083, 7.034], [0.261, 5.122, 13.943], [10.225, 5.839, 9.288], [4.222, 6.594, 6.528], [0.64, 4.794, 11.467], [8.252, 3.73, 10.558], [10.227, 4.294, 7.184], [6.672, 10.283, 8.561], [4.744, 8.84, 11.217], [2.13, 3.195, 12.846], [5.058, 1.201, 6.181], [1.773, 8.828, 10.672], [3.952, 9.093, 5.783], [9.994, 0.152, 9.688], [4.401, 7.62, 5.247], [2.312, 8.982, 5.824], [0.42, 6.954, 6.961], [2.99, 5.314, 12.972], [8.428, 6.353, 7.46], [4.264, 3.1, 9.657], [5.656, 6.439, 7.27], [8.324, 8.986, 10.444], [4.059, 3.789, 8.122], [3.5, 0.997, 11.609], [3.505, 1.666, 10.117], [7.258, 3.276, 9.351], [4.502, 2.638, 5.731], [7.608, 0.792, 7.662], [0.862, 3.185, 7.659], [8.03, 2.126, 8.534], [7.452, 7.704, 10.858], [1.384, 7.01, 12.345], [1.01, 5.106, 9.941], [9.959, 5.845, 7.7], [2.048, 3.235, 6.559], [8.033, 1.278, 11.191], [10.395, 0.1, 8.096], [6.86, 7.009, 9.523], [1.39, 3.783, 9.086], [3.802, 5.15, 5.926], [4.554, 9.407, 9.729], [4.261, 10.135, 12.064], [8.996, 0.065, 7.233], [9.538, 7.556, 14.064], [3.695, 3.841, 12.586], [0.916, 9.347, 7.834], [3.309, 6.539, 16.249], [5.826, 2.688, 9.8], [6.221, 8.407, 11.702], [6.688, 1.162, 6.346], [2.219, 6.176, 9.947], [2.917, 7.122, 7.442], [8.198, 6.628, 11.792], [3.017, 9.89, 19.772], [0.525, 3.329, 19.304], [5.97, 1.555, 18.934], [6.003, -0.207, 23.773], [8.83, 5.771, 13.444], [1.94, 0.751, 12.108], [7.933, 5.569, 22.132], [1.759, 6.756, 15.929], [7.215, 5.728, 14.518], [9.197, 3.529, 21.391], [4.517, 6.787, 15.175], [-0.652, -0.221, 17.978], [0.047, 7.906, 15.752], [8.252, 9.595, 19.142], [3.914, 3.135, 17.811], [4.782, 6.048, 18.988], [-0.51, 1.939, 20.388], [4.53, 5.369, 22.642], [-0.375, 1.005, 16.4], [4.835, 1.858, 20.843], [6.398, 6.204, 17.22], [2.843, 8.961, 22.6], [6.291, 9.883, 18.96], [9.582, 5.412, 20.8], [6.869, 7.147, 21.426], [3.127, 4.689, 18.957], [8.779, 1.72, 18.726], [3.366, 2.15, 19.497], [5.915, 4.371, 23.616], [1.296, 9.594, 17.167], [-0.365, 7.07, 21.896], [4.763, 9.412, 22.582], [2.158, 8.476, 18.781], [5.958, 7.823, 19.569], [6.677, 2.236, 21.683], [5.424, 5.684, 20.848], [8.472, 7.042, 19.977], [2.81, 7.171, 20.214], [1.255, 2.032, 21.517], [0.182, 8.179, 19.065], [2.007, 0.104, 21.345], [5.328, 7.44, 22.752], [9.562, 6.269, 16.633], [8.197, 6.715, 17.942], [3.582, 7.345, 17.666], [5.648, -0.175, 20.965], [3.889, 3.656, 21.619], [9.021, 8.768, 16.762], [2.776, 6.101, 23.144], [2.138, 3.644, 20.491], [4.84, 3.929, 13.846], [1.662, 0.58, 15.735], [7.812, 8.827, 22.044], [9.156, 0.361, 21.488], [5.624, 4.178, 18.602], [8.168, 1.956, 23.722], [5.337, 2.993, 16.214], [1.104, 5.195, 21.11], [3.723, 0.847, 22.169], [7.38, 3.081, 18.181], [3.707, 4.958, 16.537], [7.445, 0.485, 22.603], [1.103, 9.364, 14.676], [9.488, 8.854, 20.797], [7.569, 3.612, 22.817], [8.47, 4.805, 18.8], [0.449, 0.271, 19.594], [3.54, 0.592, 14.913], [1.726, 7.228, 21.9], [0.722, 9.159, 21.648], [4.988, 1.839, 14.566], [5.612, 5.043, 15.49], [5.911, 9.638, 17.152], [6.711, 0.961, 14.466], [2.443, 2.203, 16.768], [0.535, 1.651, 14.175], [0.755, 9.158, 12.608], [8.509, 3.344, 13.137], [0.404, 4.026, 16.798], [6.533, 8.708, 14.898], [8.692, 1.791, 14.829]]}, "notes_on_the_results": {"known_limit": "Where our DFT code holds a lanthanide's 4f shell in the core, it uses pslibrary's PAW files with an added f projector. That projector was set by agreement with VASP, so a repeat in VASP isn't wholly independent. "}, "run_times": ["melt and quench of 2 cells with the learned potential PET-MAD, 64 runs (153 atoms): 2,595 to 5,361 s each on 4 vCPUs (AMD EPYC, Intel Xeon).", "r²SCAN relaxation in our DFT code, 128 runs (153 atoms): 208 to 2,687 s each on 16 vCPUs (AMD EPYC, Intel Xeon).", "HSE06 single point in our DFT code, 4 runs (153 atoms): 413 to 945 s each on 16 vCPUs (AMD EPYC, Intel Xeon)."]}